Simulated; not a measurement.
{"material": "amorphous Ta₀.₈Y₀.₂O₂.₃ on GaN", "family": "amorphous insulators on GaN and silicon carbide", "design": {"channel": "GaN", "host": "Ta", "guest": "Y", "share": 0.2, "nitrogen": 0}, "what": "one periodic stack of amorphous Ta₀.₈Y₀.₂O₂.₃ and GaN(0001), with two interfaces", "formula": "Ga120Ta24Y6H18N120O78", "method": "Quenched from the melt with the learned potential PET-MAD, and partly relaxed in r²SCAN with the channel's inner planes held. The barriers use this stack's line-up, HSE06 edges for the channel, and dielectric-dependent PBE0 edges for the vibrating glass. The channel is two mirrored halves, whose backs are capped with hydrogen and face each other across a gap.", "check_against_measurements": {"summary": "Barriers for holes were compared with 18 photoemission values from three groups, mostly of simple oxides on GaN. A change of insulator within one group's values was 0.63 eV off, against 1.03 eV for predicting no change, but among the metal oxides alone it was hardly better than predicting no change. Barriers for electrons failed the same check (1.6 eV off, no better than no change), and oxynitrides, the interface's own dipole and the other properties are unchecked.", "properties": {"barrier for holes": {"bar": "missed, with an error in a change of 0.63 eV, where 0.5 was allowed and predicting no change gives 1.03", "least_change_taken_as_resolved": "0.65 eV"}}, "failed": {"barrier for electrons": "an error in a change of 1.63 eV, against a bar of 0.50 and 1.60 for predicting no change"}}, "known_limit": "Against 12 measured cases on GaN and SiC, ten of this method's conduction edges were within about 0.8 eV, as often high as low. MgO's was about 3 eV too low, and that of an oxide of Al and Ti 1.5 eV too high. So a change in the barrier for electrons between insulators was no better than predicting none.", "caveats": ["By our own rule, a cell is partly crystallised if its cations' strongest Bragg peak is over half a perfect crystal's. Glassy ones have 0.15 to 0.4 of it, and some lie between.", "The hybrid's gaps of these glasses can miss those of real films by about 2 eV either way. Silica's is 9.9 eV against a measured 8.9 (Afanas'ev and Stesmans, 2000), and MgO's barriers on GaN are 2.3 eV for holes and 0.1 for electrons, against a measured 1.2 and 2.8 (Supardan and colleagues, 2019)."], "against_photoemission": "This very pair wasn't compared. In the check's Ta₂O₅ on GaN, the insulator's conduction edge over the channel's valence edge is 0.78 eV above one group's measured value, and the barrier for holes is 0.44 eV above one group's measured value. This design may miss by another amount.", "quench_ps": 13.8, "partly_crystallised": false, "strongest_bragg_peak_of_the_cations": 0.358, "barriers_ev": {"electrons": 1.358, "holes": 1.053}, "r2scan_gap_at_one_k_point_ev": 1.868, "largest_force_left_ev_angstrom": 0.079, "structure_from_learned_potential": {"lattice_angstrom": [[9.567, 5.524, 0.0], [-9.567, 5.524, 0.0], [0.0, 0.0, 45.42]], "sites_fractional": [["Ga", 1.0, 0.5019, 0.6169], ["Ga", 0.1686, 0.8391, 0.6155], ["Ga", 0.9989, 0.0015, 0.6172], ["Ga", 0.172, 0.3429, 0.6195], ["Ga", 0.3351, 0.6691, 0.6162], ["Ga", 0.3379, 0.1707, 0.6164], ["Ga", 0.5023, 0.5012, 0.6153], ["Ga", 0.6668, 0.8368, 0.6169], ["Ga", 0.4982, 0.0008, 0.6169], ["Ga", 0.6704, 0.3381, 0.6181], ["Ga", 0.8375, 0.6691, 0.6162], ["Ga", 0.8363, 0.1669, 0.6183], ["N", 0.1671, 0.6693, 0.6038], ["N", 0.3356, 0.0041, 0.6021], ["N", 0.1681, 0.1717, 0.6056], ["N", 0.3362, 0.5033, 0.6027], ["N", 0.5011, 0.8366, 0.6027], ["N", 0.5042, 0.3347, 0.6023], ["N", 0.6703, 0.6711, 0.604], ["N", 0.8337, 0.001, 0.6029], ["N", 0.6687, 0.1689, 0.6052], ["N", 0.834, 0.5014, 0.6026], ["N", 0.0008, 0.8373, 0.6023], ["N", 0.0023, 0.335, 0.6044], ["Ga", 0.1666, 0.6669, 0.5605], ["Ga", 0.3339, 0.0006, 0.5598], ["Ga", 0.1668, 0.1676, 0.5613], ["Ga", 0.3332, 0.4999, 0.5602], ["Ga", 0.5003, 0.8339, 0.5601], ["Ga", 0.5009, 0.3331, 0.56], ["Ga", 0.6674, 0.6676, 0.5605], ["Ga", 0.8333, 0.0001, 0.5603], ["Ga", 0.6672, 0.1672, 0.5612], ["Ga", 0.8331, 0.4998, 0.5601], ["Ga", 0.9999, 0.8339, 0.56], ["Ga", 0.0005, 0.3332, 0.561], ["N", 0.0, 0.5, 0.5465], ["N", 0.1667, 0.8333, 0.5465], ["N", 0.0, 0.0, 0.5465], ["N", 0.1667, 0.3333, 0.5465], ["N", 0.3333, 0.6667, 0.5465], ["N", 0.3333, 0.1667, 0.5465], ["N", 0.5, 0.5, 0.5465], ["N", 0.6667, 0.8333, 0.5465], ["N", 0.5, 0.0, 0.5465], ["N", 0.6667, 0.3333, 0.5465], ["N", 0.8333, 0.6667, 0.5465], ["N", 0.8333, 0.1667, 0.5465], ["Ga", 0.0, 0.5, 0.5034], ["Ga", 0.1667, 0.8333, 0.5034], ["Ga", 0.0, 0.0, 0.5034], ["Ga", 0.1667, 0.3333, 0.5034], ["Ga", 0.3333, 0.6667, 0.5034], ["Ga", 0.3333, 0.1667, 0.5034], ["Ga", 0.5, 0.5, 0.5034], ["Ga", 0.6667, 0.8333, 0.5034], ["Ga", 0.5, 0.0, 0.5034], ["Ga", 0.6667, 0.3333, 0.5034], ["Ga", 0.8333, 0.6667, 0.5034], ["Ga", 0.8333, 0.1667, 0.5034], ["N", 0.1667, 0.6667, 0.4893], ["N", 0.3333, 1.0, 0.4893], ["N", 0.1667, 0.1667, 0.4893], ["N", 0.3333, 0.5, 0.4893], ["N", 0.5, 0.8333, 0.4893], ["N", 0.5, 0.3333, 0.4893], ["N", 0.6667, 0.6667, 0.4893], ["N", 0.8333, 1.0, 0.4893], ["N", 0.6667, 0.1667, 0.4893], ["N", 0.8333, 0.5, 0.4893], ["N", 0.0, 0.8333, 0.4893], ["N", 1.0, 0.3333, 0.4893], ["Ga", 0.1667, 0.6667, 0.4462], ["Ga", 0.3333, 1.0, 0.4462], ["Ga", 0.1667, 0.1667, 0.4462], ["Ga", 0.3333, 0.5, 0.4462], ["Ga", 0.5, 0.8333, 0.4462], ["Ga", 0.5, 0.3333, 0.4462], ["Ga", 0.6667, 0.6667, 0.4462], ["Ga", 0.8333, 1.0, 0.4462], ["Ga", 0.6667, 0.1667, 0.4462], ["Ga", 0.8333, 0.5, 0.4462], ["Ga", 0.0, 0.8333, 0.4462], ["Ga", 1.0, 0.3333, 0.4462], ["N", 0.0, 0.5, 0.4321], ["N", 0.1667, 0.8333, 0.4321], ["N", 0.0, 0.0, 0.4321], ["N", 0.1667, 0.3333, 0.4321], ["N", 0.3333, 0.6667, 0.4321], ["N", 0.3333, 0.1667, 0.4321], ["N", 0.5, 0.5, 0.4321], ["N", 0.6667, 0.8333, 0.4321], ["N", 0.5, 0.0, 0.4321], ["N", 0.6667, 0.3333, 0.4321], ["N", 0.8333, 0.6667, 0.4321], ["N", 0.8333, 0.1667, 0.4321], ["Ga", 0.0, 0.5, 0.389], ["Ga", 0.1667, 0.8333, 0.389], ["Ga", 0.0, 0.0, 0.389], ["Ga", 0.1667, 0.3333, 0.389], ["Ga", 0.3333, 0.6667, 0.389], ["Ga", 0.3333, 0.1667, 0.389], ["Ga", 0.5, 0.5, 0.389], ["Ga", 0.6667, 0.8333, 0.389], ["Ga", 0.5, 0.0, 0.389], ["Ga", 0.6667, 0.3333, 0.389], ["Ga", 0.8333, 0.6667, 0.389], ["Ga", 0.8333, 0.1667, 0.389], ["N", 0.1667, 0.6667, 0.3749], ["N", 0.3333, 1.0, 0.3749], ["N", 0.1667, 0.1667, 0.3749], ["N", 0.3333, 0.5, 0.3749], ["N", 0.5, 0.8333, 0.3749], ["N", 0.5, 0.3333, 0.3749], ["N", 0.6667, 0.6667, 0.3749], ["N", 0.8333, 1.0, 0.3749], ["N", 0.6667, 0.1667, 0.3749], ["N", 0.8333, 0.5, 0.3749], ["N", 0.0, 0.8333, 0.3749], ["N", 1.0, 0.3333, 0.3749], ["H", 0.3333, 1.0, 0.3525], ["H", 0.1667, 0.1667, 0.3525], ["H", 0.3333, 0.5, 0.3525], ["H", 0.5, 0.8333, 0.3525], ["H", 0.6667, 0.6667, 0.3525], ["H", 0.6667, 0.1667, 0.3525], ["H", 0.8333, 0.5, 0.3525], ["H", 0.0, 0.8333, 0.3525], ["H", 1.0, 0.3333, 0.3525], ["Ga", 0.9989, 0.4987, 0.9998], ["Ga", 0.1689, 0.8307, 0.9981], ["Ga", 0.0028, 0.9981, 0.0002], ["Ga", 0.1654, 0.3348, 0.9996], ["Ga", 0.3326, 0.6651, 0.9993], ["Ga", 0.3386, 0.1729, 0.001], ["Ga", 0.5024, 0.5027, 0.0008], ["Ga", 0.6676, 0.8321, 0.9987], ["Ga", 0.5052, 0.0007, 0.9993], ["Ga", 0.6678, 0.331, 0.0032], ["Ga", 0.8305, 0.6614, 0.0009], ["Ga", 0.8357, 0.1699, 0.9957], ["N", 0.1668, 0.6649, 0.0136], ["N", 0.3356, 0.0011, 0.0123], ["N", 0.1665, 0.167, 0.0139], ["N", 0.3319, 0.4986, 0.0142], ["N", 0.5004, 0.8314, 0.0137], ["N", 0.503, 0.3369, 0.0151], ["N", 0.6698, 0.6696, 0.0149], ["N", 0.8358, 0.002, 0.0117], ["N", 0.671, 0.1648, 0.0145], ["N", 0.8354, 0.4998, 0.0155], ["N", 0.0016, 0.8308, 0.0132], ["N", 0.9974, 0.3319, 0.0137], ["Ga", 0.1667, 0.6662, 0.0567], ["Ga", 0.3338, 0.9997, 0.0563], ["Ga", 0.1663, 0.167, 0.057], ["Ga", 0.3328, 0.4998, 0.0569], ["Ga", 0.5002, 0.8328, 0.0566], ["Ga", 0.5005, 0.3343, 0.0577], ["Ga", 0.6673, 0.6675, 0.0573], ["Ga", 0.8334, 0.0009, 0.0559], ["Ga", 0.668, 0.1658, 0.057], ["Ga", 0.8344, 0.5005, 0.0577], ["Ga", 0.0005, 0.8328, 0.0566], ["Ga", 0.9988, 0.3326, 0.0565], ["N", 0.0, 0.5, 0.0713], ["N", 0.1667, 0.8333, 0.0713], ["N", 0.0, 0.0, 0.0713], ["N", 0.1667, 0.3333, 0.0713], ["N", 0.3333, 0.6667, 0.0713], ["N", 0.3333, 0.1667, 0.0713], ["N", 0.5, 0.5, 0.0713], ["N", 0.6667, 0.8333, 0.0713], ["N", 0.5, 0.0, 0.0713], ["N", 0.6667, 0.3333, 0.0713], ["N", 0.8333, 0.6667, 0.0713], ["N", 0.8333, 0.1667, 0.0713], ["Ga", 0.0, 0.5, 0.1144], ["Ga", 0.1667, 0.8333, 0.1144], ["Ga", 0.0, 0.0, 0.1144], ["Ga", 0.1667, 0.3333, 0.1144], ["Ga", 0.3333, 0.6667, 0.1144], ["Ga", 0.3333, 0.1667, 0.1144], ["Ga", 0.5, 0.5, 0.1144], ["Ga", 0.6667, 0.8333, 0.1144], ["Ga", 0.5, 0.0, 0.1144], ["Ga", 0.6667, 0.3333, 0.1144], ["Ga", 0.8333, 0.6667, 0.1144], ["Ga", 0.8333, 0.1667, 0.1144], ["N", 0.1667, 0.6667, 0.1285], ["N", 0.3333, 1.0, 0.1285], ["N", 0.1667, 0.1667, 0.1285], ["N", 0.3333, 0.5, 0.1285], ["N", 0.5, 0.8333, 0.1285], ["N", 0.5, 0.3333, 0.1285], ["N", 0.6667, 0.6667, 0.1285], ["N", 0.8333, 1.0, 0.1285], ["N", 0.6667, 0.1667, 0.1285], ["N", 0.8333, 0.5, 0.1285], ["N", 0.0, 0.8333, 0.1285], ["N", 1.0, 0.3333, 0.1285], ["Ga", 0.1667, 0.6667, 0.1715], ["Ga", 0.3333, 1.0, 0.1715], ["Ga", 0.1667, 0.1667, 0.1715], ["Ga", 0.3333, 0.5, 0.1715], ["Ga", 0.5, 0.8333, 0.1715], ["Ga", 0.5, 0.3333, 0.1715], ["Ga", 0.6667, 0.6667, 0.1715], ["Ga", 0.8333, 1.0, 0.1715], ["Ga", 0.6667, 0.1667, 0.1715], ["Ga", 0.8333, 0.5, 0.1715], ["Ga", 0.0, 0.8333, 0.1715], ["Ga", 1.0, 0.3333, 0.1715], ["N", 0.0, 0.5, 0.1856], ["N", 0.1667, 0.8333, 0.1856], ["N", 0.0, 0.0, 0.1856], ["N", 0.1667, 0.3333, 0.1856], ["N", 0.3333, 0.6667, 0.1856], ["N", 0.3333, 0.1667, 0.1856], ["N", 0.5, 0.5, 0.1856], ["N", 0.6667, 0.8333, 0.1856], ["N", 0.5, 0.0, 0.1856], ["N", 0.6667, 0.3333, 0.1856], ["N", 0.8333, 0.6667, 0.1856], ["N", 0.8333, 0.1667, 0.1856], ["Ga", 0.0, 0.5, 0.2287], ["Ga", 0.1667, 0.8333, 0.2287], ["Ga", 0.0, 0.0, 0.2287], ["Ga", 0.1667, 0.3333, 0.2287], ["Ga", 0.3333, 0.6667, 0.2287], ["Ga", 0.3333, 0.1667, 0.2287], ["Ga", 0.5, 0.5, 0.2287], ["Ga", 0.6667, 0.8333, 0.2287], ["Ga", 0.5, 0.0, 0.2287], ["Ga", 0.6667, 0.3333, 0.2287], ["Ga", 0.8333, 0.6667, 0.2287], ["Ga", 0.8333, 0.1667, 0.2287], ["N", 0.1667, 0.6667, 0.2428], ["N", 0.3333, 1.0, 0.2428], ["N", 0.1667, 0.1667, 0.2428], ["N", 0.3333, 0.5, 0.2428], ["N", 0.5, 0.8333, 0.2428], ["N", 0.5, 0.3333, 0.2428], ["N", 0.6667, 0.6667, 0.2428], ["N", 0.8333, 1.0, 0.2428], ["N", 0.6667, 0.1667, 0.2428], ["N", 0.8333, 0.5, 0.2428], ["N", 0.0, 0.8333, 0.2428], ["N", 1.0, 0.3333, 0.2428], ["H", 0.3333, 1.0, 0.2653], ["H", 0.1667, 0.1667, 0.2653], ["H", 0.3333, 0.5, 0.2653], ["H", 0.5, 0.8333, 0.2653], ["H", 0.6667, 0.6667, 0.2653], ["H", 0.6667, 0.1667, 0.2653], ["H", 0.8333, 0.5, 0.2653], ["H", 0.0, 0.8333, 0.2653], ["H", 1.0, 0.3333, 0.2653], ["O", 0.2395, 0.0494, 0.9079], ["O", 0.5487, 0.0141, 0.9603], ["Y", 0.16, 0.9221, 0.8676], ["Y", 0.8537, 0.8098, 0.9281], ["Ta", 0.342, 0.0192, 0.6837], ["Ta", 0.2077, 0.4859, 0.8019], ["O", 0.8147, 0.6336, 0.9604], ["Ta", 0.512, 0.6636, 0.7781], ["O", 0.5664, 0.5583, 0.7528], ["O", 0.3989, 0.3348, 0.8697], ["O", 0.4899, 0.3687, 0.8102], ["Ta", 0.4911, 0.8176, 0.6828], ["O", 0.236, 0.1581, 0.7962], ["O", 0.857, 0.369, 0.912], ["O", 0.8773, 0.6041, 0.836], ["O", 0.8757, 0.6736, 0.6565], ["O", 0.2167, 0.7914, 0.8933], ["O", 0.9763, 0.2694, 0.8866], ["O", 0.9665, 0.972, 0.6581], ["O", 0.848, 0.1787, 0.9536], ["Ta", 0.5137, 0.3631, 0.6844], ["O", 0.3945, 0.518, 0.9078], ["O", 0.9283, 0.1317, 0.7162], ["O", 0.6814, 0.4857, 0.7056], ["O", 0.5104, 0.4769, 0.6547], ["O", 0.1985, 0.6165, 0.7073], ["O", 0.8893, 0.3929, 0.7138], ["O", 0.1379, 0.3314, 0.9597], ["O", 0.0739, 0.65, 0.763], ["O", 0.6864, 0.3645, 0.6595], ["Ta", 0.9969, 0.8357, 0.6819], ["O", 0.5078, 0.5447, 0.9622], ["O", 0.976, 0.87, 0.7617], ["Ta", 0.4821, 0.6641, 0.9367], ["O", 0.6512, 0.6759, 0.9097], ["O", 0.9554, 0.6539, 0.9155], ["Ta", 0.5242, 0.1759, 0.8111], ["O", 0.2748, 0.9241, 0.7567], ["O", 0.384, 0.3921, 0.7061], ["O", 0.1698, 0.883, 0.6548], ["O", 0.6532, 0.8523, 0.6579], ["O", 0.3538, 0.6804, 0.6564], ["O", 0.6462, 0.6598, 0.8045], ["Ta", 0.8256, 0.0084, 0.6867], ["O", 0.3399, 0.2137, 0.9614], ["Y", 0.5702, 0.9969, 0.7574], ["O", 0.6815, 0.3347, 0.9633], ["O", 0.965, 0.9023, 0.8851], ["O", 0.6701, 0.8314, 0.9575], ["O", 0.503, 0.1967, 0.7711], ["O", 0.7751, 0.1763, 0.7551], ["O", 0.3818, 0.6469, 0.8103], ["O", 0.3214, 0.4737, 0.7704], ["O", 0.8337, 0.0774, 0.8519], ["O", 0.1664, 0.9452, 0.704], ["Ta", 0.2919, 0.2429, 0.8367], ["O", 0.2002, 0.3919, 0.6589], ["O", 0.0497, 0.375, 0.7738], ["Ta", 0.7992, 0.4689, 0.9375], ["O", 0.6463, 0.4236, 0.9099], ["O", 0.8439, 0.1376, 0.658], ["Ta", 0.6563, 0.003, 0.93], ["O", 0.3744, 0.1786, 0.6567], ["Ta", 0.0175, 0.3337, 0.929], ["Ta", 0.1603, 0.9996, 0.769], ["O", 0.0974, 0.5659, 0.817], ["Ta", 0.1865, 0.1236, 0.9369], ["Ta", 0.0047, 0.6602, 0.8036], ["O", 0.2103, 0.1343, 0.7414], ["O", 0.8518, 0.8493, 0.7037], ["Ta", 0.8542, 0.4952, 0.685], ["O", 0.3735, 0.7387, 0.7582], ["O", 0.113, 0.8482, 0.8127], ["Ta", 0.9481, 0.2919, 0.7391], ["O", 0.521, 0.8307, 0.914], ["O", 0.366, 0.1049, 0.8377], ["O", 0.3368, 0.6708, 0.9581], ["O", 0.1259, 0.1113, 0.8542], ["O", 0.8219, 0.9934, 0.9116], ["O", 0.1383, 0.368, 0.7191], ["O", 0.4583, 0.6635, 0.7047], ["Y", 0.7904, 0.6862, 0.7428], ["O", 0.9813, 0.49, 0.9585], ["Y", 0.3938, 0.3235, 0.7585], ["Ta", 0.6869, 0.5232, 0.8195], ["O", 0.2116, 0.3617, 0.8281], ["Ta", 0.5442, 0.4956, 0.892], ["Y", 0.7857, 0.2482, 0.8691], ["O", 0.4623, 0.181, 0.7057], ["Ta", 0.2323, 0.742, 0.7391], ["O", 0.9523, 0.6733, 0.7076], ["O", 0.6442, 0.105, 0.8992], ["O", 0.636, 0.8374, 0.7627], ["O", 0.0283, 0.9853, 0.9583], ["O", 0.8157, 0.5745, 0.783], ["O", 0.5595, 0.0339, 0.8048], ["Ta", 0.1343, 0.686, 0.9261], ["O", 0.6376, 0.5634, 0.8563], ["O", 0.1391, 0.5175, 0.9155], ["O", 0.6524, 0.9643, 0.7058], ["O", 0.6882, 0.3255, 0.8293], ["Ta", 0.2709, 0.489, 0.6941], ["O", 0.3834, 0.8894, 0.7078], ["O", 0.9759, 0.4956, 0.657], ["Ta", 0.9517, 0.0762, 0.8797], ["O", 0.1039, 0.2034, 0.9133], ["O", 0.4622, 0.9738, 0.6575], ["O", 0.1721, 0.8098, 0.958]]}, "structure_after_r2scan": {"lattice_angstrom": [[9.567, 5.524, 0.0], [-9.567, 5.524, 0.0], [0.0, 0.0, 45.42]], "sites_fractional": [["Ga", 0.9986, 0.4981, 0.6165], ["Ga", 0.168, 0.8378, 0.6157], ["Ga", 0.998, 0.9982, 0.6176], ["Ga", 0.1704, 0.3398, 0.6194], ["Ga", 0.3354, 0.6662, 0.6171], ["Ga", 0.3364, 0.1672, 0.6173], ["Ga", 0.5006, 0.4984, 0.6158], ["Ga", 0.666, 0.8332, 0.6179], ["Ga", 0.4978, 0.9973, 0.6177], ["Ga", 0.6679, 0.334, 0.6175], ["Ga", 0.8356, 0.6657, 0.6157], ["Ga", 0.8366, 0.1642, 0.6192], ["N", 0.1672, 0.6677, 0.6044], ["N", 0.3362, 0.002, 0.6026], ["N", 0.1673, 0.1685, 0.6058], ["N", 0.3353, 0.5009, 0.6028], ["N", 0.501, 0.8342, 0.6032], ["N", 0.5017, 0.3314, 0.6025], ["N", 0.6683, 0.6678, 0.604], ["N", 0.8329, 0.9979, 0.6033], ["N", 0.6682, 0.165, 0.6055], ["N", 0.8324, 0.4982, 0.6023], ["N", 0.0003, 0.8347, 0.6023], ["N", 0.001, 0.3314, 0.6041], ["Ga", 0.1669, 0.6668, 0.5607], ["Ga", 0.3343, 0.0007, 0.5601], ["Ga", 0.1667, 0.1674, 0.5614], ["Ga", 0.3332, 0.4998, 0.5603], ["Ga", 0.5004, 0.8337, 0.5605], ["Ga", 0.5005, 0.3329, 0.5601], ["Ga", 0.6669, 0.6673, 0.5606], ["Ga", 0.8331, 0.9997, 0.5607], ["Ga", 0.6671, 0.1664, 0.5614], ["Ga", 0.8329, 0.4995, 0.56], ["Ga", 0.9999, 0.8339, 0.5599], ["Ga", 0.0001, 0.3324, 0.561], ["N", 0.0, 0.5, 0.5465], ["N", 0.1667, 0.8333, 0.5465], ["N", 0.0, 0.0, 0.5465], ["N", 0.1667, 0.3333, 0.5465], ["N", 0.3333, 0.6667, 0.5465], ["N", 0.3333, 0.1667, 0.5465], ["N", 0.5, 0.5, 0.5465], ["N", 0.6667, 0.8333, 0.5465], ["N", 0.5, 0.0, 0.5465], ["N", 0.6667, 0.3333, 0.5465], ["N", 0.8333, 0.6667, 0.5465], ["N", 0.8333, 0.1667, 0.5465], ["Ga", 0.0, 0.5, 0.5034], ["Ga", 0.1667, 0.8333, 0.5034], ["Ga", 0.0, 0.0, 0.5034], ["Ga", 0.1667, 0.3333, 0.5034], ["Ga", 0.3333, 0.6667, 0.5034], ["Ga", 0.3333, 0.1667, 0.5034], ["Ga", 0.5, 0.5, 0.5034], ["Ga", 0.6667, 0.8333, 0.5034], ["Ga", 0.5, 0.0, 0.5034], ["Ga", 0.6667, 0.3333, 0.5034], ["Ga", 0.8333, 0.6667, 0.5034], ["Ga", 0.8333, 0.1667, 0.5034], ["N", 0.1667, 0.6667, 0.4893], ["N", 0.3333, 1.0, 0.4893], ["N", 0.1667, 0.1667, 0.4893], ["N", 0.3333, 0.5, 0.4893], ["N", 0.5, 0.8333, 0.4893], ["N", 0.5, 0.3333, 0.4893], ["N", 0.6667, 0.6667, 0.4893], ["N", 0.8333, 1.0, 0.4893], ["N", 0.6667, 0.1667, 0.4893], ["N", 0.8333, 0.5, 0.4893], ["N", 0.0, 0.8333, 0.4893], ["N", 1.0, 0.3333, 0.4893], ["Ga", 0.1667, 0.6667, 0.4462], ["Ga", 0.3333, 1.0, 0.4462], ["Ga", 0.1667, 0.1667, 0.4462], ["Ga", 0.3333, 0.5, 0.4462], ["Ga", 0.5, 0.8333, 0.4462], ["Ga", 0.5, 0.3333, 0.4462], ["Ga", 0.6667, 0.6667, 0.4462], ["Ga", 0.8333, 1.0, 0.4462], ["Ga", 0.6667, 0.1667, 0.4462], ["Ga", 0.8333, 0.5, 0.4462], ["Ga", 0.0, 0.8333, 0.4462], ["Ga", 1.0, 0.3333, 0.4462], ["N", 0.0, 0.5, 0.4321], ["N", 0.1667, 0.8333, 0.4321], ["N", 0.0, 0.0, 0.4321], ["N", 0.1667, 0.3333, 0.4321], ["N", 0.3333, 0.6667, 0.4321], ["N", 0.3333, 0.1667, 0.4321], ["N", 0.5, 0.5, 0.4321], ["N", 0.6667, 0.8333, 0.4321], ["N", 0.5, 0.0, 0.4321], ["N", 0.6667, 0.3333, 0.4321], ["N", 0.8333, 0.6667, 0.4321], ["N", 0.8333, 0.1667, 0.4321], ["Ga", 0.0, 0.5, 0.389], ["Ga", 0.1667, 0.8333, 0.389], ["Ga", 0.0, 0.0, 0.389], ["Ga", 0.1667, 0.3333, 0.389], ["Ga", 0.3333, 0.6667, 0.389], ["Ga", 0.3333, 0.1667, 0.389], ["Ga", 0.5, 0.5, 0.389], ["Ga", 0.6667, 0.8333, 0.389], ["Ga", 0.5, 0.0, 0.389], ["Ga", 0.6667, 0.3333, 0.389], ["Ga", 0.8333, 0.6667, 0.389], ["Ga", 0.8333, 0.1667, 0.389], ["N", 0.1667, 0.6667, 0.3749], ["N", 0.3333, 1.0, 0.3749], ["N", 0.1667, 0.1667, 0.3749], ["N", 0.3333, 0.5, 0.3749], ["N", 0.5, 0.8333, 0.3749], ["N", 0.5, 0.3333, 0.3749], ["N", 0.6667, 0.6667, 0.3749], ["N", 0.8333, 1.0, 0.3749], ["N", 0.6667, 0.1667, 0.3749], ["N", 0.8333, 0.5, 0.3749], ["N", 0.0, 0.8333, 0.3749], ["N", 1.0, 0.3333, 0.3749], ["H", 0.3333, 1.0, 0.3525], ["H", 0.1667, 0.1667, 0.3525], ["H", 0.3333, 0.5, 0.3525], ["H", 0.5, 0.8333, 0.3525], ["H", 0.6667, 0.6667, 0.3525], ["H", 0.6667, 0.1667, 0.3525], ["H", 0.8333, 0.5, 0.3525], ["H", 0.0, 0.8333, 0.3525], ["H", 1.0, 0.3333, 0.3525], ["Ga", 0.9961, 0.4998, 0.9997], ["Ga", 0.166, 0.8307, 0.9988], ["Ga", 0.0003, 0.9988, 0.0009], ["Ga", 0.1632, 0.3337, 0.9992], ["Ga", 0.3302, 0.6652, 0.0002], ["Ga", 0.3361, 0.1732, 0.0016], ["Ga", 0.4999, 0.5025, 0.0018], ["Ga", 0.6651, 0.8326, 0.9993], ["Ga", 0.5029, 0.001, 0.0001], ["Ga", 0.6659, 0.3318, 0.0037], ["Ga", 0.828, 0.662, 0.0009], ["Ga", 0.8334, 0.1705, 0.9959], ["N", 0.1642, 0.665, 0.014], ["N", 0.3334, 0.0012, 0.0126], ["N", 0.164, 0.1669, 0.0145], ["N", 0.3285, 0.4976, 0.0144], ["N", 0.4984, 0.8316, 0.0142], ["N", 0.5014, 0.3371, 0.0156], ["N", 0.6681, 0.6704, 0.0153], ["N", 0.8335, 0.003, 0.0121], ["N", 0.6697, 0.1658, 0.0147], ["N", 0.8336, 0.5008, 0.0156], ["N", 0.9991, 0.8311, 0.0134], ["N", 0.9965, 0.3332, 0.0132], ["Ga", 0.1662, 0.6661, 0.0568], ["Ga", 0.3334, 0.9997, 0.0565], ["Ga", 0.166, 0.1672, 0.0572], ["Ga", 0.3319, 0.4994, 0.057], ["Ga", 0.4999, 0.8328, 0.0569], ["Ga", 0.5002, 0.3342, 0.058], ["Ga", 0.6673, 0.6678, 0.0575], ["Ga", 0.833, 0.0011, 0.056], ["Ga", 0.668, 0.166, 0.0571], ["Ga", 0.8343, 0.5008, 0.0577], ["Ga", 1.0, 0.8328, 0.0567], ["Ga", 0.9989, 0.3328, 0.0563], ["N", 0.0, 0.5, 0.0713], ["N", 0.1667, 0.8333, 0.0713], ["N", 0.0, 0.0, 0.0713], ["N", 0.1667, 0.3333, 0.0713], ["N", 0.3333, 0.6667, 0.0713], ["N", 0.3333, 0.1667, 0.0713], ["N", 0.5, 0.5, 0.0713], ["N", 0.6667, 0.8333, 0.0713], ["N", 0.5, 0.0, 0.0713], ["N", 0.6667, 0.3333, 0.0713], ["N", 0.8333, 0.6667, 0.0713], ["N", 0.8333, 0.1667, 0.0713], ["Ga", 0.0, 0.5, 0.1144], ["Ga", 0.1667, 0.8333, 0.1144], ["Ga", 0.0, 0.0, 0.1144], ["Ga", 0.1667, 0.3333, 0.1144], ["Ga", 0.3333, 0.6667, 0.1144], ["Ga", 0.3333, 0.1667, 0.1144], ["Ga", 0.5, 0.5, 0.1144], ["Ga", 0.6667, 0.8333, 0.1144], ["Ga", 0.5, 0.0, 0.1144], ["Ga", 0.6667, 0.3333, 0.1144], ["Ga", 0.8333, 0.6667, 0.1144], ["Ga", 0.8333, 0.1667, 0.1144], ["N", 0.1667, 0.6667, 0.1285], ["N", 0.3333, 1.0, 0.1285], ["N", 0.1667, 0.1667, 0.1285], ["N", 0.3333, 0.5, 0.1285], ["N", 0.5, 0.8333, 0.1285], ["N", 0.5, 0.3333, 0.1285], ["N", 0.6667, 0.6667, 0.1285], ["N", 0.8333, 1.0, 0.1285], ["N", 0.6667, 0.1667, 0.1285], ["N", 0.8333, 0.5, 0.1285], ["N", 0.0, 0.8333, 0.1285], ["N", 1.0, 0.3333, 0.1285], ["Ga", 0.1667, 0.6667, 0.1715], ["Ga", 0.3333, 1.0, 0.1715], ["Ga", 0.1667, 0.1667, 0.1715], ["Ga", 0.3333, 0.5, 0.1715], ["Ga", 0.5, 0.8333, 0.1715], ["Ga", 0.5, 0.3333, 0.1715], ["Ga", 0.6667, 0.6667, 0.1715], ["Ga", 0.8333, 1.0, 0.1715], ["Ga", 0.6667, 0.1667, 0.1715], ["Ga", 0.8333, 0.5, 0.1715], ["Ga", 0.0, 0.8333, 0.1715], ["Ga", 1.0, 0.3333, 0.1715], ["N", 0.0, 0.5, 0.1856], ["N", 0.1667, 0.8333, 0.1856], ["N", 0.0, 0.0, 0.1856], ["N", 0.1667, 0.3333, 0.1856], ["N", 0.3333, 0.6667, 0.1856], ["N", 0.3333, 0.1667, 0.1856], ["N", 0.5, 0.5, 0.1856], ["N", 0.6667, 0.8333, 0.1856], ["N", 0.5, 0.0, 0.1856], ["N", 0.6667, 0.3333, 0.1856], ["N", 0.8333, 0.6667, 0.1856], ["N", 0.8333, 0.1667, 0.1856], ["Ga", 0.0, 0.5, 0.2287], ["Ga", 0.1667, 0.8333, 0.2287], ["Ga", 0.0, 0.0, 0.2287], ["Ga", 0.1667, 0.3333, 0.2287], ["Ga", 0.3333, 0.6667, 0.2287], ["Ga", 0.3333, 0.1667, 0.2287], ["Ga", 0.5, 0.5, 0.2287], ["Ga", 0.6667, 0.8333, 0.2287], ["Ga", 0.5, 0.0, 0.2287], ["Ga", 0.6667, 0.3333, 0.2287], ["Ga", 0.8333, 0.6667, 0.2287], ["Ga", 0.8333, 0.1667, 0.2287], ["N", 0.1667, 0.6667, 0.2428], ["N", 0.3333, 1.0, 0.2428], ["N", 0.1667, 0.1667, 0.2428], ["N", 0.3333, 0.5, 0.2428], ["N", 0.5, 0.8333, 0.2428], ["N", 0.5, 0.3333, 0.2428], ["N", 0.6667, 0.6667, 0.2428], ["N", 0.8333, 1.0, 0.2428], ["N", 0.6667, 0.1667, 0.2428], ["N", 0.8333, 0.5, 0.2428], ["N", 0.0, 0.8333, 0.2428], ["N", 1.0, 0.3333, 0.2428], ["H", 0.3333, 1.0, 0.2653], ["H", 0.1667, 0.1667, 0.2653], ["H", 0.3333, 0.5, 0.2653], ["H", 0.5, 0.8333, 0.2653], ["H", 0.6667, 0.6667, 0.2653], ["H", 0.6667, 0.1667, 0.2653], ["H", 0.8333, 0.5, 0.2653], ["H", 0.0, 0.8333, 0.2653], ["H", 1.0, 0.3333, 0.2653], ["O", 0.2291, 0.0755, 0.9099], ["O", 0.5441, 0.014, 0.9612], ["Y", 0.1707, 0.9486, 0.8698], ["Y", 0.8538, 0.8157, 0.9277], ["Ta", 0.3393, 0.0058, 0.6848], ["Ta", 0.2033, 0.5084, 0.7962], ["O", 0.81, 0.6361, 0.9605], ["Ta", 0.5093, 0.6588, 0.779], ["O", 0.5771, 0.5658, 0.7525], ["O", 0.3855, 0.3601, 0.8674], ["O", 0.4874, 0.3841, 0.8101], ["Ta", 0.4924, 0.8119, 0.685], ["O", 0.2396, 0.1643, 0.7968], ["O", 0.8461, 0.3666, 0.9121], ["O", 0.8835, 0.6382, 0.8345], ["O", 0.8688, 0.6658, 0.6558], ["O", 0.2118, 0.8045, 0.8954], ["O", 0.9581, 0.2707, 0.8846], ["O", 0.9664, 0.964, 0.6585], ["O", 0.843, 0.1801, 0.9538], ["Ta", 0.5015, 0.3521, 0.684], ["O", 0.388, 0.5171, 0.9102], ["O", 0.9273, 0.1202, 0.7173], ["O", 0.6712, 0.4676, 0.7056], ["O", 0.5029, 0.4715, 0.6552], ["O", 0.1833, 0.6145, 0.7028], ["O", 0.8734, 0.3756, 0.7125], ["O", 0.1336, 0.3107, 0.9587], ["O", 0.03, 0.6565, 0.7569], ["O", 0.6742, 0.351, 0.6587], ["Ta", 0.9938, 0.8221, 0.6813], ["O", 0.5049, 0.5492, 0.9637], ["O", 0.9774, 0.8473, 0.7703], ["Ta", 0.4787, 0.6665, 0.938], ["O", 0.646, 0.6788, 0.9109], ["O", 0.9482, 0.6517, 0.9157], ["Ta", 0.5119, 0.1998, 0.8143], ["O", 0.279, 0.9151, 0.7608], ["O", 0.3761, 0.383, 0.7062], ["O", 0.1692, 0.8857, 0.6551], ["O", 0.6554, 0.8426, 0.6589], ["O", 0.3597, 0.6747, 0.6571], ["O", 0.6515, 0.6783, 0.8051], ["Ta", 0.8283, 0.0001, 0.6867], ["O", 0.3351, 0.2212, 0.963], ["Y", 0.5425, 0.0168, 0.7625], ["O", 0.6777, 0.3387, 0.9639], ["O", 0.9627, 0.91, 0.8849], ["O", 0.6663, 0.8349, 0.9581], ["O", 0.4905, 0.1983, 0.7726], ["O", 0.7602, 0.1692, 0.7546], ["O", 0.3813, 0.6477, 0.8102], ["O", 0.3264, 0.4713, 0.7704], ["O", 0.8143, 0.0704, 0.852], ["O", 0.1627, 0.8997, 0.7071], ["Ta", 0.2742, 0.2649, 0.8354], ["O", 0.192, 0.3844, 0.6587], ["O", 0.0371, 0.3697, 0.7718], ["Ta", 0.7913, 0.4703, 0.9374], ["O", 0.6332, 0.423, 0.9105], ["O", 0.8452, 0.1327, 0.6588], ["Ta", 0.6479, 0.0028, 0.9302], ["O", 0.3673, 0.169, 0.6579], ["Ta", 0.0037, 0.331, 0.9269], ["Ta", 0.1659, 0.9943, 0.7728], ["O", 0.093, 0.5915, 0.8099], ["Ta", 0.1761, 0.149, 0.9398], ["Ta", 0.0009, 0.6921, 0.8011], ["O", 0.2013, 0.115, 0.7425], ["O", 0.8638, 0.8459, 0.7054], ["Ta", 0.8417, 0.4765, 0.6834], ["O", 0.272, 0.6619, 0.7604], ["O", 0.1304, 0.8731, 0.815], ["Ta", 0.9335, 0.2776, 0.7384], ["O", 0.5113, 0.8305, 0.915], ["O", 0.3624, 0.1295, 0.8418], ["O", 0.3312, 0.6699, 0.9593], ["O", 0.115, 0.1275, 0.8537], ["O", 0.8124, 0.9929, 0.9118], ["O", 0.1301, 0.3691, 0.7184], ["O", 0.4448, 0.6559, 0.7075], ["Y", 0.7986, 0.6608, 0.7425], ["O", 0.9738, 0.4904, 0.9586], ["Y", 0.3875, 0.3219, 0.7565], ["Ta", 0.6859, 0.5362, 0.8207], ["O", 0.1925, 0.3753, 0.8241], ["Ta", 0.5377, 0.5015, 0.8925], ["Y", 0.7631, 0.2362, 0.8679], ["O", 0.4518, 0.1681, 0.7068], ["Ta", 0.1959, 0.7307, 0.7355], ["O", 0.9428, 0.6536, 0.7051], ["O", 0.6298, 0.1052, 0.9005], ["O", 0.5692, 0.833, 0.7643], ["O", 0.0232, 0.9941, 0.9589], ["O", 0.7988, 0.563, 0.7844], ["O", 0.5569, 0.0624, 0.8104], ["Ta", 0.128, 0.6873, 0.9263], ["O", 0.6399, 0.5766, 0.8577], ["O", 0.1328, 0.5163, 0.9163], ["O", 0.6571, 0.9533, 0.7059], ["O", 0.6798, 0.344, 0.8328], ["Ta", 0.2606, 0.4888, 0.6933], ["O", 0.388, 0.884, 0.7103], ["O", 0.9672, 0.4813, 0.6561], ["Ta", 0.9394, 0.0769, 0.879], ["O", 0.0841, 0.2088, 0.9115], ["O", 0.4598, 0.9654, 0.6589], ["O", 0.1607, 0.8046, 0.9588]]}, "definitions": "The barrier for holes is the channel's valence edge less the insulator's, and that for electrons is the insulator's conduction edge less the channel's. By our own rule, the glass's valence edge passes over one filled level for every 20 anions, which in oxides usually puts it 0.2 to 0.7 eV under the highest, and with nitrogen can put it further. Its conduction edge passes over up to as many empty levels that are spread over fewer than ten atoms.", "run_times": ["r²SCAN and HSE06 on the channel's crystal (4 atoms): 11 s on 16 vCPUs (Intel Xeon).", "melt, quench and vibrations of the glass with PET-MAD, 6 runs (99 atoms): 1,159 to 2,492 s each on 4 vCPUs (AMD EPYC, Intel Xeon).", "r²SCAN relaxation of the glass in the DFT code, 6 runs (99 atoms): 208 to 518 s each on 16 vCPUs (AMD EPYC, Intel Xeon).", "levels of the glass in the DFT code, once with HSE06 and twice with dielectric-dependent PBE0, 6 runs (99 atoms): 199 to 825 s each on 16 vCPUs (AMD EPYC, Intel Xeon).", "melt and quench of the insulator on the channel with PET-MAD, 10 runs (276 atoms): 1,174 to 1,927 s each on 16 vCPUs (AMD EPYC).", "r²SCAN relaxation of the stack in the DFT code, 10 runs (366 atoms): 521 to 1,142 s each on 16 vCPUs (Intel Xeon)."]}